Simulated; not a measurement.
{"formula": "Ni4N", "space_group": "Pm-3m", "property": "magnetic ground state among collinear orders", "method": {"name": "r²SCAN", "program": "dft", "known_error": "On metals of V to Ni other than oxides and halides in our tests, it told rightly whether a magnet has a net moment or is an antiferromagnet in 82 of 96, made strong magnets' net moments 14% too large on average, and gave moments to 13 of 22 that have no magnetic order. Its competing phases and elements may have used any of our builds. Put on one zero, their energies agreed within 0.13 meV per atom in nine of ten, but about one magnetic run in fifty ended in another state."}, "notes": ["The moments are spins alone, and a site's is that within a sphere whose radius is about 0.4 of its atom's shortest bond.", "A label such as Ni1 counts that element's sites, in the structure's order.", "Moments that are too large can reverse the polarisation's sign, as they do in iron.", "In our tests r²SCAN made most magnetic metals' net moments too large, a few by over half. A weak moment can be several times too large, and even a large one may not be real."], "caution": "Some of these results are doubtful; see the notes after them.", "values": {"magnetic_order": "ferrimagnetic", "kind_of_order_is_decided_in_this_method": false, "net_moment_μB_per_formula_unit": 0.84, "magnetisation_T": 0.19, "site_moments_μB": {"Ni1": [0.97, -1.0], "Ni2": [0.46, 0.26, 0.01], "N": 0.07}, "spin_polarisation_at_fermi_level_percent": -42, "list_of_orders": [{"order": "parallel spins with another filling of the orbitals", "energy_meV_per_magnetic_atom": -49}, {"order": "spins opposed in none of the Ni1–Ni2 pairs at 2.61 Å, 1/3 of the Ni1–Ni1 pairs at 3.69 Å and all of the bridged Ni2–Ni2 pairs at 3.69 Å (0.2 to 1.0 μB on only half of the Ni)", "energy_meV_per_magnetic_atom": -2.6}, {"order": "spins opposed in none of the Ni1–Ni2 pairs at 2.61 Å, 1/3 of the Ni1–Ni1 pairs at 3.69 Å and all of the bridged Ni2–Ni2 pairs at 3.69 Å (0.2 to 1.1 μB on only half of the Ni)", "energy_meV_per_magnetic_atom": -1.6}, {"order": "parallel spins", "energy_meV_per_magnetic_atom": 0}]}, "structure": {"cell": {"a": 3.699}, "sites": [["Ni", "1a", 0, 0, 0], ["Ni", "3c", 0, 0.5, 0.5], ["N", "1b", 0.5, 0.5, 0.5]], "relaxed_in": "r²SCAN", "starting_structure": "a calculated one from the Alexandria database"}, "ground_state": {"method": "r²SCAN", "program": "dft", "energy_above_hull_meV_per_atom": 90}, "notes_on_the_results": {"notes": ["By their coarse meshes of k-points, the list's energies can be several meV off.", "The polarisation is averaged over about 0.1 eV, and is negative since it favours the minority spin.", "Learned potentials relaxed some other structures of this formula and put them higher, and DFT didn't calculate them, so one may still be lower.", "The magnetic order is undecided, since the runs disagree on how the lowest states rank. One of them has opposed spins and no net moment, and the values are for another. Spins are opposed in 1/3 of the Ni1–Ni1 pairs at 3.70 Å and in 2/3 at 5.23 Å. The pairs that N bridges at over 140° are Ni–N–Ni at 3.70 Å (180°), all parallel.", "This is the lowest state found from ten collinear starts. The list's distances and energies, per magnetic atom, are from rougher runs with fewer k-points, on the structure relaxed from parallel spins. The order that ends lowest has 2/5 of Ni1–Ni2 at 2.61 Å, 1/3 of Ni1–Ni1 at 3.69 Å and none of bridged Ni2–Ni2 at 3.69 Å opposed. With the two compared states relaxed and with the full k-points, this state lies 21 meV per magnetic atom below the state that is the list's zero. The list leaves out further states, from +3.8 up. The atoms that count as magnetic here are 1/4 of the Ni.", "In its magnetic order, a distortion strains the crystal by up to 0.3% and shifts atoms by up to 0.02 Å, which is averaged out in the structure that is given."]}}